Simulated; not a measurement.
{"material": "amorphous Hf₀.₇B₀.₃O₁.₈₅ on monolayer MoS₂", "family": "amorphous insulators on monolayer channels", "design": {"channel": "MoS2", "host": "Hf", "guest": "B", "share": 0.3, "nitrogen": 0}, "what": "one periodic stack of amorphous Hf₀.₇B₀.₃O₁.₈₅ and monolayer MoS₂, with two interfaces", "formula": "Hf28Mo12B12H8O78S24", "method": "A stack is periodic, with one perfect trigonal prismatic sheet of 12 formula units between the two faces of a film of the insulator. The film was melted and quenched alone by the learned potential PET-MAD, with every mass set to 25 u, and four hydrogens on each face, which extra anions balance (two H₂O in an oxide). Restraints kept it within 21 Å, the anions apart, and each hydrogen on an anion near its face. That potential, with D3's dispersion, laid the sheet on the film and set the stack's height. Then r²SCAN+rVV10 relaxed its atoms for up to about eight steps at Γ, and r²SCAN at one other k-point lined up the sheet and the film's middle by the potentials at their atoms. The insulator's edges are medians over 6 cells of the glass alone, which PET-MAD quenched and r²SCAN relaxed. They are from PBE0 with 1/ε∞ of exact exchange, in one snapshot of PET-MAD's zero-point and 300 K vibrations. The sheet is cut from the 2H crystal, as r²SCAN+rVV10 relaxes that. Its edges are the free sheet's in HSE06, each moved as spin–orbit coupling moves r²SCAN's. The code is our DFT code, but for the crystal, the spin–orbit shifts and the glass's ε∞, which are VASP's.", "check_against_measurements": {"summary": "This method failed its check, against 20 barriers for holes by photoemission on MoS₂ and WS₂ of one or more layers. A change of insulator was 1.31 eV off (root mean square), where 0.5 was allowed and predicting no change gives 1.28. The values were 1.0 eV off, and the worst, one each of TiO₂ and ZnO, 2.5 eV. Three changes of channel on silica were 0.95 eV off, against 0.57. Six conduction edges by internal photoemission were from 0.4 eV too low to 1.4 eV too high. These figures are from before hydrogen was tethered to the anions in the melt. The channel's gap, which the barrier for electrons subtracts, is unchecked, as are the density, the permittivity and the bonds.", "properties": {}}, "caveats": ["The barriers rest on the dipoles of the film's faces, which the potential and the assumed amount of hydrogen set, and the standard errors leave that out. The potential feels no long-range field, and nothing keeps a film unpolarised. So a stack's barriers are for the film's middle, between faces whose own can differ by 2 eV. An insulator that is grown on a sheet may meet it quite differently, and its screening of the sheet's gap isn't included.", "A stack has a gap if r²SCAN gives it over 0.3 eV at its one k-point. The others are averaged in, and the mean is unsound if they are the majority.", "By our own rule, a cell is partly crystallised if its cations' strongest Bragg peak is over half a perfect crystal's. Glassy ones have 0.15 to 0.4 of it, and some lie between.", "The hybrid's gaps of these glasses can miss those of real films by about 2 eV either way. Silica's is 9.9 eV against a measured 8.9 (Afanas'ev and Stesmans, 2000).", "The quick quench leaves defects in some films, such as molecules of water, or silicon with under four anions."], "against_photoemission": "This very pair wasn't compared. In the check's HfO₂ on multilayer MoS₂, the barrier for holes is 0.19 eV above the median of 2 series of measurements (whose values span 0.2 eV). This design may miss by another amount.", "this_stack": {"electron_barrier_ev": 2.307, "hole_barrier_ev": 2.421, "r2scan_gap_at_one_k_point_ev": 2.123}, "mean_of_all_stacks": {"electron_barrier_ev": 2.389, "hole_barrier_ev": 2.337, "percent_with_a_gap": 100.0}, "partly_crystallised": false, "strongest_bragg_peak_of_the_cations": 0.347, "closest_pair_across_without_hydrogen": {"atoms": "S–O", "angstrom": 2.92}, "hydrogens_on_no_anion": 0, "oxygens_with_two_or_more_hydrogens": 0, "quench_ps": 14.4, "structure_from_learned_potential": {"lattice_angstrom": [[11.0, 0.0, 0.0], [-5.5, 9.526, 0.0], [0.0, 0.0, 23.327]], "sites_fractional": [["Mo", 0.1538, 0.6402, 0.0693], ["S", 0.8206, 0.3073, 0.0029], ["S", 0.8207, 0.3062, 0.1358], ["Mo", 0.3206, 0.9737, 0.0691], ["S", 0.9871, 0.6402, 0.0026], ["S", 0.9884, 0.6421, 0.1357], ["Mo", 0.1547, 0.1399, 0.069], ["S", 0.8205, 0.8064, 0.0027], ["S", 0.821, 0.8062, 0.136], ["Mo", 0.3206, 0.472, 0.0694], ["S", 0.9873, 0.1395, 0.0028], ["S", 0.9885, 0.1404, 0.1359], ["Mo", 0.4868, 0.8046, 0.0709], ["S", 0.1535, 0.4734, 0.003], ["S", 0.1543, 0.4736, 0.1359], ["Mo", 0.4871, 0.3064, 0.0691], ["S", 0.1541, 0.9734, 0.0022], ["S", 0.1541, 0.9738, 0.1356], ["Mo", 0.6542, 0.6392, 0.0693], ["S", 0.3208, 0.3063, 0.0023], ["S", 0.3206, 0.3058, 0.1358], ["Mo", 0.8209, 0.9724, 0.0697], ["S", 0.4874, 0.6397, 0.0032], ["S", 0.4874, 0.6369, 0.136], ["Mo", 0.6534, 0.1393, 0.0694], ["S", 0.3227, 0.8067, 0.0033], ["S", 0.3194, 0.8074, 0.1363], ["Mo", 0.8207, 0.4741, 0.0695], ["S", 0.4879, 0.14, 0.0025], ["S", 0.487, 0.1402, 0.1357], ["Mo", 0.9875, 0.8069, 0.069], ["S", 0.6543, 0.4734, 0.0026], ["S", 0.6528, 0.473, 0.1359], ["Mo", 0.9876, 0.3063, 0.0694], ["S", 0.6517, 0.9698, 0.0044], ["S", 0.6546, 0.9738, 0.1366], ["B", 0.2148, 0.5825, 0.6251], ["B", 0.7341, 0.4292, 0.4118], ["Hf", 0.4491, 0.1496, 0.3484], ["O", 0.1733, 0.2975, 0.5056], ["O", 0.8459, 0.471, 0.7012], ["O", 0.4553, 0.7634, 0.2453], ["O", 0.3536, 0.9794, 0.5822], ["O", 0.6304, 0.4132, 0.7973], ["O", 0.3836, 0.2585, 0.7985], ["Hf", 0.9839, 0.0751, 0.6711], ["O", 0.1734, 0.7311, 0.887], ["O", 0.6341, 0.038, 0.7844], ["O", 0.3857, 0.2247, 0.5327], ["O", 0.084, 0.8801, 0.8486], ["O", 0.0391, 0.221, 0.6044], ["B", 0.6754, 0.8362, 0.6484], ["Hf", 0.993, 0.5807, 0.4535], ["O", 0.2471, 0.8315, 0.799], ["O", 0.8587, 0.5002, 0.381], ["O", 0.5885, 0.1965, 0.2862], ["O", 0.1075, 0.0221, 0.6101], ["O", 0.6312, 0.2513, 0.5431], ["O", 0.074, 0.7708, 0.6925], ["O", 0.6359, 0.3149, 0.3828], ["O", 0.4117, 0.7133, 0.7604], ["Hf", 0.2375, 0.7557, 0.7208], ["B", 0.7605, 0.7111, 0.3443], ["Hf", 0.9803, 0.4046, 0.7358], ["O", 0.3376, 0.2495, 0.348], ["O", 0.8997, 0.2722, 0.3281], ["O", 0.8483, 0.4825, 0.2503], ["O", 0.8103, 0.9137, 0.6264], ["O", 0.6564, 0.8226, 0.4328], ["B", 0.2906, 0.3542, 0.3346], ["Hf", 0.7866, 0.7365, 0.5771], ["O", 0.1419, 0.0436, 0.4979], ["O", 0.2826, 0.8798, 0.4861], ["O", 0.3724, 0.9451, 0.3571], ["Hf", 0.2128, 0.2154, 0.5775], ["O", 0.0091, 0.774, 0.4699], ["Hf", 0.6512, 0.8714, 0.7785], ["Hf", 0.5738, 0.4138, 0.5264], ["O", 0.2235, 0.5028, 0.5833], ["Hf", 0.9617, 0.9199, 0.4417], ["Hf", 0.7758, 0.3449, 0.311], ["O", 0.6054, 0.6303, 0.5206], ["O", 0.998, 0.3747, 0.4483], ["O", 0.5388, 0.2131, 0.8555], ["O", 0.3861, 0.4735, 0.3025], ["O", 0.1382, 0.5675, 0.7735], ["O", 0.6108, 0.8836, 0.6832], ["O", 0.1088, 0.0573, 0.7313], ["Hf", 0.0191, 0.2555, 0.386], ["Hf", 0.9703, 0.9435, 0.8023], ["O", 0.8501, 0.3448, 0.5967], ["O", 0.8305, 0.0411, 0.4117], ["O", 0.3856, 0.9399, 0.7006], ["O", 0.0192, 0.5402, 0.5368], ["O", 0.845, 0.963, 0.7363], ["Hf", 0.4423, 0.6428, 0.5668], ["Hf", 0.6972, 0.5402, 0.7329], ["Hf", 0.4892, 0.9471, 0.6337], ["O", 0.3389, 0.4728, 0.7441], ["O", 0.1, 0.5529, 0.6579], ["B", 0.9444, 0.743, 0.7069], ["O", 0.9792, 0.7437, 0.5793], ["Hf", 0.2324, 0.2626, 0.7567], ["O", 0.8798, 0.8029, 0.37], ["B", 0.7129, 0.2425, 0.5875], ["O", 0.5616, 0.8661, 0.564], ["Hf", 0.7076, 0.9719, 0.4997], ["O", 0.6744, 0.8861, 0.3334], ["O", 0.4663, 0.4185, 0.4557], ["O", 0.869, 0.3311, 0.8034], ["O", 0.2995, 0.2791, 0.664], ["B", 0.1623, 0.8181, 0.8469], ["O", 0.6353, 0.6182, 0.3693], ["O", 0.0874, 0.1616, 0.8254], ["Hf", 0.3528, 0.8112, 0.4171], ["O", 0.2505, 0.3834, 0.3935], ["O", 0.5856, 0.6495, 0.7538], ["O", 0.3897, 0.6642, 0.4874], ["Hf", 0.2761, 0.2333, 0.4433], ["O", 0.7906, 0.8926, 0.8401], ["Hf", 0.0151, 0.3406, 0.5361], ["O", 0.5534, 0.9949, 0.4609], ["Hf", 0.5171, 0.6792, 0.3028], ["O", 0.1603, 0.662, 0.4092], ["O", 0.4966, 0.7882, 0.8583], ["O", 0.1455, 0.2775, 0.3078], ["O", 0.7366, 0.7021, 0.2835], ["B", 0.442, 0.6042, 0.7511], ["B", 0.5137, 0.2933, 0.8183], ["B", 0.7185, 0.9192, 0.3867], ["O", 0.4005, 0.1411, 0.4347], ["O", 0.65, 0.1353, 0.6245], ["Hf", 0.701, 0.1842, 0.8399], ["O", 0.2454, 0.4817, 0.8709], ["O", 0.4293, 0.4363, 0.5916], ["O", 0.77, 0.1089, 0.8994], ["O", 0.7395, 0.4714, 0.4665], ["Hf", 0.283, 0.6641, 0.8414], ["O", 0.892, 0.7365, 0.761], ["O", 0.8447, 0.8874, 0.5137], ["O", 0.3374, 0.7089, 0.6356], ["Hf", 0.453, 0.0752, 0.5048], ["Hf", 0.1497, 0.8976, 0.545], ["B", 0.4293, 0.3869, 0.6478], ["O", 0.8383, 0.1595, 0.5223], ["O", 0.6089, 0.6991, 0.628], ["O", 0.0831, 0.1096, 0.404], ["Hf", 0.4991, 0.6094, 0.4342], ["O", 0.7351, 0.5252, 0.581], ["O", 0.0423, 0.2629, 0.7179], ["O", 0.4199, 0.6874, 0.3739], ["Hf", 0.9155, 0.5506, 0.6172], ["O", 0.8372, 0.6881, 0.666], ["O", 0.5467, 0.4298, 0.6782], ["H", 0.8026, 0.5067, 0.2211], ["H", 0.8108, 0.777, 0.2616], ["H", 0.1373, 0.3245, 0.2746], ["H", 0.4799, 0.8604, 0.2464], ["H", 0.2839, 0.4541, 0.9018], ["H", 0.0728, 0.2098, 0.8568], ["H", 0.5394, 0.8133, 0.8956], ["H", 0.7856, 0.0316, 0.8897]]}, "structure_after_r2scan": {"lattice_angstrom": [[11.0, 0.0, 0.0], [-5.5, 9.526, 0.0], [0.0, 0.0, 23.327]], "sites_fractional": [["Mo", 0.1491, 0.6099, 0.0686], ["S", 0.8156, 0.2783, 0.0029], ["S", 0.8156, 0.2765, 0.1365], ["Mo", 0.3161, 0.9432, 0.068], ["S", 0.982, 0.609, 0.0016], ["S", 0.9845, 0.612, 0.1355], ["Mo", 0.1491, 0.1096, 0.0684], ["S", 0.8154, 0.7762, 0.0017], ["S", 0.817, 0.7767, 0.1357], ["Mo", 0.3157, 0.4424, 0.0693], ["S", 0.9817, 0.1098, 0.0017], ["S", 0.9828, 0.1095, 0.1357], ["Mo", 0.4823, 0.7756, 0.0703], ["S", 0.1484, 0.4422, 0.0025], ["S", 0.1488, 0.4431, 0.1361], ["Mo", 0.4824, 0.2761, 0.0687], ["S", 0.1495, 0.9433, 0.001], ["S", 0.1497, 0.9434, 0.1351], ["Mo", 0.6492, 0.6096, 0.069], ["S", 0.3162, 0.2769, 0.0016], ["S", 0.3154, 0.2751, 0.1358], ["Mo", 0.8158, 0.943, 0.0689], ["S", 0.4822, 0.6097, 0.0024], ["S", 0.4827, 0.6084, 0.1365], ["Mo", 0.6491, 0.1098, 0.0691], ["S", 0.3179, 0.7757, 0.0022], ["S", 0.3143, 0.777, 0.1355], ["Mo", 0.8163, 0.4441, 0.0697], ["S", 0.4837, 0.1101, 0.0015], ["S", 0.4816, 0.109, 0.1356], ["Mo", 0.9833, 0.7768, 0.0681], ["S", 0.6498, 0.4434, 0.0021], ["S", 0.6482, 0.4428, 0.1361], ["Mo", 0.9818, 0.2761, 0.0692], ["S", 0.6471, 0.9408, 0.003], ["S", 0.65, 0.9437, 0.1364], ["B", 0.2163, 0.5898, 0.6254], ["B", 0.7368, 0.4356, 0.4129], ["Hf", 0.4504, 0.1591, 0.3482], ["O", 0.176, 0.3068, 0.5057], ["O", 0.8462, 0.4796, 0.7016], ["O", 0.4558, 0.7717, 0.2447], ["O", 0.3559, 0.9865, 0.5817], ["O", 0.6325, 0.4224, 0.7984], ["O", 0.3846, 0.2759, 0.8001], ["Hf", 0.9853, 0.0832, 0.6711], ["O", 0.1756, 0.7402, 0.8869], ["O", 0.6371, 0.048, 0.7829], ["O", 0.3867, 0.2332, 0.5326], ["O", 0.086, 0.8895, 0.8483], ["O", 0.0414, 0.2296, 0.6044], ["B", 0.6767, 0.8442, 0.6481], ["Hf", 0.9967, 0.5895, 0.4533], ["O", 0.2477, 0.839, 0.7986], ["O", 0.8606, 0.5077, 0.3817], ["O", 0.5906, 0.2054, 0.2867], ["O", 0.1098, 0.0311, 0.6101], ["O", 0.631, 0.2584, 0.5438], ["O", 0.0732, 0.7753, 0.6921], ["O", 0.638, 0.3204, 0.384], ["O", 0.4115, 0.7217, 0.7602], ["Hf", 0.2386, 0.763, 0.7206], ["B", 0.7627, 0.7196, 0.3451], ["Hf", 0.9798, 0.4129, 0.7365], ["O", 0.3414, 0.2609, 0.3478], ["O", 0.9017, 0.2794, 0.329], ["O", 0.8457, 0.4936, 0.2533], ["O", 0.8117, 0.9223, 0.6262], ["O", 0.6541, 0.8305, 0.4335], ["B", 0.2962, 0.3668, 0.3352], ["Hf", 0.7885, 0.745, 0.5769], ["O", 0.1442, 0.0521, 0.4979], ["O", 0.2843, 0.8897, 0.4852], ["O", 0.3754, 0.9546, 0.3574], ["Hf", 0.2152, 0.2248, 0.5779], ["O", 0.0114, 0.7822, 0.4702], ["Hf", 0.6524, 0.8799, 0.7783], ["Hf", 0.5759, 0.4223, 0.5269], ["O", 0.2256, 0.5097, 0.584], ["Hf", 0.9655, 0.9299, 0.4419], ["Hf", 0.7771, 0.3518, 0.3122], ["O", 0.6063, 0.6373, 0.5209], ["O", 0.002, 0.3858, 0.4486], ["O", 0.5349, 0.2181, 0.8547], ["O", 0.3916, 0.4854, 0.3033], ["O", 0.1378, 0.5749, 0.7739], ["O", 0.6116, 0.891, 0.6831], ["O", 0.1111, 0.0682, 0.7313], ["Hf", 0.022, 0.2648, 0.3863], ["Hf", 0.9711, 0.9523, 0.8025], ["O", 0.8515, 0.354, 0.5962], ["O", 0.8332, 0.0477, 0.4127], ["O", 0.3853, 0.9478, 0.7003], ["O", 0.0242, 0.5515, 0.5372], ["O", 0.8459, 0.9689, 0.7359], ["Hf", 0.4446, 0.6506, 0.5669], ["Hf", 0.6979, 0.5481, 0.7336], ["Hf", 0.4902, 0.9556, 0.6339], ["O", 0.3386, 0.4829, 0.7393], ["O", 0.1015, 0.5597, 0.6582], ["B", 0.9445, 0.7507, 0.7067], ["O", 0.9808, 0.7527, 0.5795], ["Hf", 0.2325, 0.2736, 0.7569], ["O", 0.882, 0.8111, 0.3708], ["B", 0.7146, 0.2507, 0.5874], ["O", 0.5631, 0.8736, 0.5643], ["Hf", 0.7092, 0.9804, 0.5002], ["O", 0.6772, 0.8947, 0.3341], ["O", 0.4698, 0.4265, 0.456], ["O", 0.8697, 0.3374, 0.8041], ["O", 0.3, 0.2852, 0.6647], ["B", 0.1637, 0.8266, 0.8468], ["O", 0.6379, 0.6277, 0.3705], ["O", 0.0866, 0.1697, 0.8256], ["Hf", 0.3554, 0.8201, 0.4168], ["O", 0.2575, 0.3964, 0.3945], ["O", 0.585, 0.6571, 0.7541], ["O", 0.3909, 0.6718, 0.4877], ["Hf", 0.2794, 0.2428, 0.4439], ["O", 0.7915, 0.9014, 0.8399], ["Hf", 0.018, 0.3501, 0.5361], ["O", 0.5566, 0.0052, 0.4613], ["Hf", 0.5211, 0.6913, 0.302], ["O", 0.1627, 0.6715, 0.4082], ["O", 0.4983, 0.7981, 0.8577], ["O", 0.15, 0.2907, 0.3092], ["O", 0.7394, 0.7115, 0.2841], ["B", 0.4419, 0.6128, 0.7498], ["B", 0.5135, 0.3032, 0.8189], ["B", 0.7197, 0.9265, 0.3877], ["O", 0.4001, 0.1481, 0.4343], ["O", 0.6534, 0.1428, 0.6245], ["Hf", 0.6984, 0.191, 0.8394], ["O", 0.2525, 0.4884, 0.8667], ["O", 0.4305, 0.4436, 0.5927], ["O", 0.7578, 0.1076, 0.8989], ["O", 0.7412, 0.4784, 0.4674], ["Hf", 0.2848, 0.673, 0.8414], ["O", 0.8932, 0.7453, 0.761], ["O", 0.8461, 0.8948, 0.5134], ["O", 0.3379, 0.7175, 0.6356], ["Hf", 0.4541, 0.0838, 0.5041], ["Hf", 0.1516, 0.906, 0.5452], ["B", 0.4301, 0.3938, 0.6489], ["O", 0.8413, 0.1686, 0.5218], ["O", 0.6104, 0.707, 0.6282], ["O", 0.0867, 0.1195, 0.4037], ["Hf", 0.4967, 0.6148, 0.4333], ["O", 0.7372, 0.5337, 0.5815], ["O", 0.0411, 0.2712, 0.7178], ["O", 0.4226, 0.6978, 0.3731], ["Hf", 0.9177, 0.56, 0.6174], ["O", 0.8373, 0.697, 0.6659], ["O", 0.5475, 0.436, 0.6794], ["H", 0.8004, 0.5303, 0.2294], ["H", 0.8137, 0.788, 0.2629], ["H", 0.1409, 0.3346, 0.275], ["H", 0.4662, 0.8638, 0.2447], ["H", 0.291, 0.4601, 0.8975], ["H", 0.0744, 0.2166, 0.8581], ["H", 0.5431, 0.8284, 0.8947], ["H", 0.7799, 0.0347, 0.889]]}, "definitions": "The barrier for holes is the channel's valence edge less the insulator's, and that for electrons is the insulator's conduction edge less the channel's. By our own rule, the glass's valence edge passes over one filled level for every 20 anions, which in oxides usually puts it 0.2 to 0.7 eV under the highest, and with nitrogen can put it further. Its conduction edge passes over up to as many empty levels that are spread over fewer than ten atoms.", "run_times": ["r²SCAN and HSE06 on the channel in our DFT code, 2 runs (3 to 12 atoms): 8 to 30 s each on 16 vCPUs (AMD EPYC, Intel Xeon).", "melt, quench and vibrations of the glass with PET-MAD, 6 runs (114 atoms): 2,538 to 2,713 s each on 4 vCPUs (AMD EPYC).", "r²SCAN relaxation of the glass in our DFT code, 6 runs (114 atoms): 170 to 969 s each on 16 vCPUs (AMD EPYC, Intel Xeon).", "levels of the glass in our DFT code, once with HSE06 and twice with dielectric-dependent PBE0, 6 runs (114 atoms): 505 to 909 s each on 16 vCPUs (AMD EPYC, Intel Xeon).", "melt and quench of the film with PET-MAD, 16 runs (126 atoms): 1,660 to 2,568 s each on 4 vCPUs (AMD EPYC).", "relaxation of the sheet on the film with PET-MAD and D3, 16 runs (162 atoms): 400 to 730 s each on 4 vCPUs (AMD EPYC).", "r²SCAN+rVV10 relaxation of the stack in our DFT code, 16 runs (162 atoms): 93 to 201 s each on 16 vCPUs (AMD EPYC, Intel Xeon)."]}